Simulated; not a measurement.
{"formula": "La8CoRh5", "space_group": "I-4", "property": "Bader charges", "method": {"name": "r²SCAN, with Bader's analysis of the density", "program": "our DFT code", "known_error": "In our tests on over 100 crystals, our DFT code's and VASP's mean charges of an element differed by 0.01 e in the median, and by about 0.3 e at most, in perchlorates, where our DFT code's match a calculation with all the electrons."}, "notes": ["A Bader charge is not an oxidation state: in a salt it's usually smaller, and in an alloy it also counts how the atoms share the space.", "Our own script averages the atoms' charges, and gives any maximum of the density on a bond between two like atoms of a non-metal or metalloid to those atoms.", "Electrons between the atoms, as in an electride, count as an atom's unless the density has a maximum there.", "The remaining notes are on the crystal's structure and ground state.", "r²SCAN puts the magnetic metals Cr, Fe and Co too low in energy beside many of their compounds, so one that has been made can seem unstable, most of all where that element is among its competing phases."], "values": {"mean_charges_e": {"La": 1.2, "Co": -1.44, "Rh": -1.62}, "mean_basin_volumes_Å3": {"La": 23.6, "Co": 25.1, "Rh": 29.0}}, "structure": {"cell": {"a": 8.908, "c": 9.041}, "sites": [["La", "8g", 0.0515, 0.2967, 0.9302], ["La", "8g", 0.0536, 0.1964, 0.3224], ["Co", "2a", 0, 0, 0], ["Rh", "2c", 0, 0.5, 0.25], ["Rh", "8g", 0.1239, 0.2499, 0.6235]], "relaxed_in": "r²SCAN", "starting_structure": "a calculated one from the Alexandria database"}, "ground_state": {"method": "r²SCAN", "program": "our DFT code", "energy_above_hull_meV_per_atom": 48, "magnetic_order": "none"}, "run_times": {"this_property": ["Our DFT code, r²SCAN single point with Bader charges (14 atoms, 256 k-points): 19 s on 16 vCPUs (AMD EPYC)."]}}